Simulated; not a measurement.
{"formula": "Na3Fe(CO3)(PO4)", "space_group": "P2_1/m", "property": "magnetic ground state among collinear orders", "method": {"name": "r²SCAN+U (U = 2.5 eV on Fe)", "program": "dft", "known_error": "On oxides and halides with a U in our tests, it told rightly whether a magnet has a net moment or is an antiferromagnet in 158 of 184, missed measured ordered moments by 0.3 μB on average, and gave an order to 10 of 11 that really have none. Its competing phases and elements may have used one too. Put on one zero, their energies agreed within 0.13 meV per atom in nine of ten, but about one magnetic run in fifty ended in another state."}, "notes": ["The moments are spins alone, and a site's is that within a sphere whose radius is about 0.4 of its atom's shortest bond.", "In our tests on oxides, the gap in r²SCAN with a U missed measured ones by 0.5 eV on average, and was about as often too wide as too narrow."], "caution": "Some of these results are doubtful; see the notes after them.", "values": {"magnetic_order": "antiferromagnetic", "kind_of_order_is_decided_in_this_method": true, "net_moment_μB_per_formula_unit": 0.0, "site_moments_μB": {"Fe": [3.46, -3.46]}, "list_of_orders": [{"order": "the ground state's order (spins opposed in half of the Fe–Fe pairs at 4.79 Å, half at 5.09 Å, all at 5.14 Å and half at 7.47 Å)", "energy_meV_per_magnetic_atom": -2.8}, {"order": "spins opposed in half of the Fe–Fe pairs at 4.79 Å, half at 5.09 Å, none at 5.14 Å and half at 7.47 Å", "energy_meV_per_magnetic_atom": -2.6}, {"order": "spins opposed in none of the Fe–Fe pairs at 4.79 Å, all at 5.09 Å, all at 5.14 Å and none at 7.47 Å", "energy_meV_per_magnetic_atom": -1.5}, {"order": "spins opposed in none of the Fe–Fe pairs at 4.79 Å, all at 5.09 Å, all at 5.14 Å and all at 7.47 Å", "energy_meV_per_magnetic_atom": -1.5}, {"order": "spins opposed in all of the Fe–Fe pairs at 4.79 Å, all at 5.09 Å, none at 5.14 Å and all at 7.47 Å", "energy_meV_per_magnetic_atom": -1.2}, {"order": "parallel spins", "energy_meV_per_magnetic_atom": 0}]}, "structure": {"cell": {"a": 5.137, "b": 6.559, "c": 8.983, "beta": 89.43}, "sites": [["Na", "2e", 0.2337, 0.25, 0.4179], ["Na", "4f", 0.2499, 0.5007, 0.7626], ["Fe", "2e", 0.7803, 0.25, 0.853], ["C", "2e", 0.7266, 0.25, 0.5585], ["P", "2e", 0.3001, 0.25, 0.0874], ["O", "2e", 0.1659, 0.25, 0.9361], ["O", "2e", 0.5172, 0.25, 0.6388], ["O", "2e", 0.5987, 0.25, 0.0644], ["O", "2e", 0.7144, 0.25, 0.4159], ["O", "2e", 0.9499, 0.25, 0.6234], ["O", "4f", 0.222, 0.0621, 0.1825]], "relaxed_in": "r²SCAN+U (U = 2.5 eV on Fe)", "starting_structure": "a measured one from the Crystallography Open Database"}, "ground_state": {"method": "r²SCAN+U", "program": "dft", "energy_above_hull_meV_per_atom": 0}, "notes_on_the_results": {"notes": ["By their coarse meshes of k-points, the list's energies can be several meV off.", "Spins are opposed in half of the Fe–Fe pairs at 4.79 Å and in half at 5.09 Å. The spins form alternating (110) layers, 4.0 Å apart.", "This is the lowest state found from 11 collinear starts. The list's distances and energies, per Fe, are from rougher runs with fewer k-points, on the structure relaxed from parallel spins. With the full k-points, and relaxed only where that promised a gain, this state lies 2.8 meV per Fe below parallel spins. Relaxing this order promised next to no gain, so its structure is the one to which the parallel start relaxed. The list leaves out further states, from −1.2 up.", "The electrons with a U may settle in several states, and this is the lowest that a search found in this cell."]}}